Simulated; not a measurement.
{"formula": "LaMgSi", "space_group": "Pnma", "property": "electric field gradients and quadrupole couplings", "method": {"name": "r²SCAN", "program": "dft", "known_error": "In our tests on 74 crystals, 83 quadrupole couplings of various elements lay typically 10% from the measured ones, and within 25% four times in five, though small ones can be far off."}, "notes": ["The gradients are for atoms at rest. Vzz is the tensor's principal value of largest size. A coupling is the size of eQVzz/h, for the isotope's tabulated quadrupole moment Q (Stone, IAEA, INDC(NDS)-0833, 2021)."], "caution": "Some of these results are doubtful; see the notes after them.", "values": {"sites": {"La": {"Vzz_1e21_V_per_m2": 6.81, "asymmetry": 0.05, "Vzz_axis": "towards a neighbouring Si", "isotope": "139La", "quadrupole_coupling_size_MHz": 33.9, "highest_NQR_line_MHz": 7.27}, "Mg": {"Vzz_1e21_V_per_m2": 0.68, "asymmetry": 0.72, "isotope": "25Mg", "quadrupole_coupling_size_MHz": 3.27, "highest_NQR_line_MHz": 0.905}, "Si": {"Vzz_1e21_V_per_m2": 3.08, "asymmetry": 0.22}}}, "structure": {"cell": {"a": 7.518, "b": 4.393, "c": 8.877}, "sites": [["La", "4c", 0.0207, 0.25, 0.1745], ["Mg", "4c", 0.141, 0.25, 0.5573], ["Si", "4c", 0.2757, 0.25, 0.8855]], "relaxed_in": "r²SCAN", "starting_structure": "a calculated one from the Alexandria database"}, "ground_state": {"method": "r²SCAN", "program": "dft", "energy_above_hull_meV_per_atom": 34, "magnetic_order": "none"}, "notes_on_the_results": {"notes": ["Among the atoms of La, Vzz lies along 2 different directions.", "At Mg and Si, a coarser mesh of k-points may change the gradient by up to a quarter, or by 0.04 × 10²¹ V/m² where it is small.", "The remaining notes are on the crystal's structure and ground state.", "Another structure of this formula, one from Alexandria in space group I4/mmm, lies 10 meV per atom below the crystal."]}, "run_times": {"this_property": ["r²SCAN single point with electric field gradients, 2 runs (12 atoms): 6 s (320 k-points) and 28 s (600 k-points) on 16 vCPUs."]}}